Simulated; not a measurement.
{"formula": "Ba2MgPd4In3", "space_group": "P-4m2", "property": "optical response and colour of a metal", "method": {"name": "r²SCAN", "program": "dft", "known_error": "In our tests on 21 metals, its reflectance near 633 nm missed the measured one by 4 percentage points in the median, but by 19 to 28 in copper, TiN and AuAl₂, and in an earlier test by 38 in VN."}, "notes": ["The spectrum is that of independent particles, without local fields or spin–orbit coupling. The free electrons' damping isn't calculated, but taken as 0.1 eV. The transitions between bands are smeared by 0.1 eV, and their lifetimes, which would smooth peaks and dips, are left out.", "A reflectance is a flat surface's at normal incidence, and the colour is that of its mirror reflection in daylight. They and ε are means over polarisations. The film is free-standing and has that mean ε, and the sunlight is AM1.5G. The sphere is far smaller than the wavelength, and a value for a range is a mean over photon energy.", "The lowest plasmon is taken as the first energy at which ε₁ rises through zero with an ε₂ under 2, or under 5 if that zero is sharp. The strongest peak of energy loss can lie far higher. Over 8 eV ε₁ often grazes zero, so the plasmon can be many eV wide, and another zero could have counted. Its energy hasn't been tested against measurement."], "values": {"unscreened_plasma_energy_of_free_electrons_eV": 4.39, "least_unscreened_plasma_energy_over_polarisations_eV": 3.68, "polarisation_of_plasmon_and_onset": "across c", "lowest_plasmon_eV": 9.47, "interband_onset_eV": null, "reflectance_percent": {"450 nm": 40, "550 nm": 66, "633 nm": 68, "650 nm": 68}, "permittivity_at_633_nm": {"ε1": -11, "ε2": 12}, "interband_ε2": {"0.5 eV": 55, "0.75 eV": 37, "1 eV": 33, "1.25 eV": 27, "1.5 eV": 20, "2 eV": 11, "3 eV": 7.0, "5 eV": 3.8}, "plasmonic_quality_−ε1/ε2_at_633_nm": 0.93, "colour_CIELAB": {"L*": 84, "a*": -3, "b*": 22, "C*": 22}, "sunlight_absorbed_by_an_opaque_piece_percent": 34, "daylight_through_a_10_nm_film_percent": 45, "width_of_hyperbolic_range_eV": 0.0, "absorption_of_a_small_sphere_in_water_um2_per_um3": {"400 to 700 nm": 33, "700 to 1350 nm": 5.1}, "mean_interband_ε2_from_800_to_2500_nm": 32}, "structure": {"cell": {"a": 4.794, "c": 10.684}, "sites": [["Ba", "2g", 0, 0.5, 0.2621], ["Mg", "1a", 0, 0, 0], ["Pd", "1c", 0.5, 0.5, 0.5], ["Pd", "1d", 0, 0, 0.5], ["Pd", "2g", 0, 0.5, 0.875], ["In", "1b", 0.5, 0.5, 0], ["In", "2g", 0, 0.5, 0.6184]], "relaxed_in": "r²SCAN", "starting_structure": "a calculated one from the Alexandria database"}, "ground_state": {"method": "r²SCAN", "program": "dft", "energy_above_hull_meV_per_atom": 42, "magnetic_order": "none"}, "notes_on_the_results": {"notes": ["The free electrons' plasma energy is 4.39 eV (4.7 across c and 3.7 along c). The plasmon is given for light polarised across c, where the crystal conducts best. That polarisation's ε₁ first rises through zero at 5.55 eV, but with an ε₂ of 2.8 that is too damped to count as a plasmon. With such a loss a zero counts only if its width is under a fifth of its energy, and this one's width is 1.56 eV. The lowest zero that is sharp, or has little loss, is the plasmon at 9.47 eV.", "Up to 8 eV, the mean ε₂ of the transitions between bands has a local peak of 7.0 at 3.0 eV. For light polarised across c, the ε₂ of the transitions between bands is already over 1 at 0.3 eV, the lowest energy that is looked at, so no onset is given. A clear window, in which it stays under 1 just above the plasmon, is looked for only where the plasmon lies under 5 eV.", "At 633 nm, depending on the polarisation, it reflects 68% across c and 70% along c, a contrast of 2 points.", "Between 0.5 and 5 eV, a small sphere of it in water absorbs with its most prominent peak at 2.52 eV, where its cross-section for each volume is 51 μm² per μm³ and ε is −3.4 + 4.4i. By 5 eV that cross-section has risen further, to 95. The sphere's plasmon needs ε₁ near −3.5 and a small ε₂.", "From 6.93 eV to 7.52 eV, ε₁ is negative for one polarisation and positive for another, and that is the widest of several such stretches. But to count as hyperbolic it has to be larger in size than ε₂ in both, and no such range is 0.05 eV wide. Within that stretch it comes nearest at 7.36 eV, where ε is −0.28 + 3.1i across c and 0.16 + 2.9i along c."]}, "run_times": {"this_property": ["r²SCAN single point with independent-particle optics (10 atoms, 256 k-points, 128-point k-mesh for the optics, 173 bands, k·p interpolation between the k-points): 3.9 min on 4 vCPUs (Intel Xeon)."]}}